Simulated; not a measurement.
{"formula": "Cs2GaBr5", "space_group": "I4mm", "property": "orbital make-up of the electronic states", "method": {"name": "r²SCAN+rVV10, with Löwdin's projections of the states", "program": "our DFT code", "known_error": "In our tests on 61 crystals, our DFT code and VASP agreed within 0.05 eV on a centre and 1 point on a share nine times in ten, but another choice of orbitals often changes a share by 10 to 60% of itself, and typically moves a centre by 0.1 eV, or by 0.3 for an early metal's d and 0.7 for a metal's p."}, "notes": ["Our DFT code projects the states on free atoms' orbitals, made orthogonal by Löwdin's method, and our own script averages over energy, so counts and shares are approximate.", "A shell's centre is the mean energy of the middle 80% of its filled states, over all its element's atoms, and its marks are the means around their 10% and 90% points. Its count includes its share of the bonds, so a formally empty shell has one too.", "Energies are from the valence-band top, and states are counted down to −17 eV. A shell may have gaps between its marks, so its centre is a mean and needn't be a level. Weight in a distant band can pull a mark far out, and the centre too.", "The shares of the highest filled and the lowest empty state are means over any states that are degenerate with them. Those within 0.3 eV can differ, since a flatter band nearby can outweigh that state.", "The rest of the states lies in shells that aren't named, such as most elements' outer s, or in no orbital, as between the atoms. Most metals' empty p shells aren't projected on, so their neighbours' counts and shares take in part of that weight.", "The empty d shell of Cs isn't projected on, so the other atoms' shares take in part of that weight.", "These states are calculated without spin–orbit coupling, which would split Br 4p and Cs 5p.", "The remaining notes are on the crystal's structure and ground state.", "The gap of a halide in r²SCAN+rVV10 is typically 25 to 35% too narrow, by our tests."], "structure": {"cell": {"a": 7.745, "c": 10.122}, "sites": [["Cs", "4b", 0, 0.5, 0], ["Ga", "2a", 0, 0, 0.2018], ["Br", "2a", 0, 0, 0.9684], ["Br", "8c", 0.2233, 0.2233, 0.2534]], "relaxed_in": "r²SCAN+rVV10", "starting_structure": "a calculated one from the Alexandria database"}, "values": {"filled_shells": {"Cs 5p": {"electrons_per_atom": 6.0, "centre_eV": -6.72, "lower_mark_eV": -6.8, "upper_mark_eV": -6.6}, "Ga 4s": {"electrons_per_atom": 1.0, "centre_eV": -6.61, "lower_mark_eV": -14.3, "upper_mark_eV": -5.4}, "Ga 4p": {"electrons_per_atom": 1.6, "centre_eV": null, "lower_mark_eV": null, "upper_mark_eV": -2.4}, "Br 4p": {"electrons_per_atom": 5.5, "centre_eV": -1.36, "lower_mark_eV": -3.3, "upper_mark_eV": -0.4}}, "shares_within_0.3_eV_of_the_valence_band_top_percent": {"Br 4p": 99, "the rest": 1}, "shares_within_0.3_eV_of_the_conduction_band_bottom_percent": {"Br 4p": 40, "Ga 4s": 39, "Ga 4p": 3, "the rest": 19}, "shares_of_the_highest_filled_state_percent": {"Br 4p": 100}, "shares_of_the_lowest_empty_state_percent": {"Ga 4s": 38, "Br 4p": 37, "Ga 4p": 2, "the rest": 23}}, "ground_state": {"method": "r²SCAN+rVV10", "program": "our DFT code", "energy_above_hull_meV_per_atom": 52, "magnetic_order": "none"}, "notes_on_the_results": {"notes": ["Part of Ga 4p lies far down, among the s bands, which pull its lower mark down to −13.8 eV, and can pull its centre too, which comes out at −6.26 eV, so neither is given as a value.", "The highest energy at which Cs 5p holds most of the states is −6.56 eV, and the next band begins 0.85 eV above that."]}, "run_times": {"this_property": ["Our DFT code, r²SCAN+rVV10 single point with density of states (8 atoms, 5×5×5 k-mesh, 10×10×10 k-mesh for the density of states): 25 s on 16 vCPUs (Intel Xeon)."]}}